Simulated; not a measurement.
{"formula": "Mo(PO4)F", "space_group": "C2/m", "property": "band gap", "method": {"name": "HSE06, without phonons or spin–orbit coupling", "program": "dft", "known_error": "In our one test on a magnet of a 4d or 5d metal HSE06's gap was about 2 eV wider than the measured one, and in 44 magnetic insulators of 3d metals it missed by 0.7 eV on average."}, "notes": ["Those differ slightly, which adds to the error of any difference between the runs, and can by itself fail a check.", "HSE06's band edges were sought on its k-mesh, at points where the ground state's bands lie at or near their edges, and where its own levels pointed to a narrower gap. So a place that symmetry doesn't fix is usually taken from those bands, and is only rough.", "An atomic sphere holds only a third to three quarters of a 4d or 5d ion's spin.", "Coordinates of k are in the reciprocal axes of the conventional cell.", "The remaining notes are on the crystal's structure and ground state.", "The gap in r²SCAN+U may be too narrow, but a U on Mo or W can also open a gap in a crystal that is really a metal.", "r²SCAN+U can choose the wrong magnetic order, or give one to a crystal that really has none."], "caution": "The crystal's structure or ground state is in some doubt; see the notes after the results.", "structure": {"cell": {"a": 8.286, "b": 6.354, "c": 7.863, "beta": 117.68}, "sites": [["Mo", "4i", 0.1833, 0, 0.2117], ["P", "4i", 0.3654, 0, 0.6941], ["O", "4i", 0.2188, 0, 0.4859], ["O", "4i", 0.444, 0, 0.2939], ["O", "8j", 0.1537, 0.3075, 0.1986], ["F", "4i", 0.0956, 0, 0.9131]], "relaxed_in": "r²SCAN+U (U = 2.7 eV on Mo)", "starting_structure": "a calculated one from the Alexandria database"}, "values": {"band_gap_eV": 2.01, "gap_type": "indirect", "valence_top_at": "zone-boundary point k = (0, 0, 0.5)", "conduction_bottom_at": "near k = (0.02, 0.34, 0.3)", "least_direct_gap_eV": 2.16, "least_direct_gap_at": "zone-boundary point k = (0, 0, 0.5)", "sizes_of_the_largest_moments_within_atomic_spheres_μB": {"Mo": 1.07}}, "ground_state": {"method": "r²SCAN+U", "program": "dft", "energy_above_hull_meV_per_atom": 26, "band_gap_eV": 1.61, "magnetic_order": "antiferromagnetic"}, "notes_on_the_results": {"notes": ["The remaining notes are on the crystal's structure and ground state.", "A U works against bonds between atoms of Mo or W, and favours moments in their place: in our tests with r²SCAN, it removed the pairs of MoO₂'s measured structure, and took the real La₂Mo₂O₇ from 9 to 67 meV per atom above the hull. Here such atoms have moments and lie near enough to bond, so those moments, the structure and any gap may be false, and the crystal may seem more stable than it is."]}, "run_times": {"this_property": ["HSE06 single point with band energies (14 atoms, 45 k-points, bands at 8 k-points, spin-polarised): 55 s on 16 vCPUs (AMD EPYC).", "PBEsol+U single point, 2 runs (14 atoms, 16 k-points, spin-polarised): 8 to 10 s each on 4 vCPUs (AMD EPYC).", "PBEsol+U search for the lowest filling of the orbitals (14 atoms, 16 k-points, spin-polarised, light settings): 34 s on 4 vCPUs (AMD EPYC).", "HSE06 single point with band energies (14 atoms, 45 k-points, bands at 8 k-points, spin-polarised): 3.3 min on 16 vCPUs (AMD EPYC).", "Together these used 71 vCPU-minutes."]}}